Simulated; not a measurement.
{"formula": "EuTl2", "space_group": "P6_3/mmc", "property": "relaxed structure and formation energy", "method": {"name": "r²SCAN", "program": "our DFT code", "known_error": "On alloys and other crystals with few anions or none in our tests, it missed measured formation enthalpies by 0.05 eV per atom and volumes by 1.5% on average. Its competing phases and elements may have used one too. Put on one zero, their energies agreed within 0.13 meV per atom in nine of ten, but about one magnetic run in fifty ended in another state."}, "notes": ["A learned potential took the relaxation's first steps, and DFT finished it. No distortion of lower symmetry was looked for, except any that an order of spins or orbitals brings, so the crystal may be unstable against one.", "The values with spin–orbit coupling rest on a further run, with no atom moved and the spins started along c. All the others leave it out. In our tests on six compounds, our DFT code and VASP differed by 0.01 eV per atom on average in the coupling's effect on the formation energy.", "The hull is built from a list of measured and predicted phases of these elements, in the same method. Most of those were relaxed by a learned potential and then loosely by DFT, which in a few left the potential's cell as it was.", "Without spin–orbit coupling, which lowers free atoms of Tl, Pb, Bi and Po, the cohesive energy is too high.", "The states at the Fermi level are averaged over about 0.1 eV.", "r²SCAN puts Eu's filled 4f levels too high, which narrows the gap of a compound of divalent Eu or closes it, and its volume can be 5% too small.", "r²SCAN can choose the wrong magnetic order in a metal."], "structure": {"cell": {"a": 5.083, "c": 8.076}, "sites": [["Eu", "2b", 0, 0, 0.25], ["Tl", "4f", "1/3", "2/3", 0.0487]], "relaxed_in": "r²SCAN", "before_relaxation": {"source": "a measured one from the Crystallography Open Database", "space_group": "P6_3/mmc", "cell": {"a": 5.035, "c": 7.964}, "sites": [["Eu", "2b", 0, 0, 0.25], ["Tl", "4f", "1/3", "2/3", 0.044]]}}, "values": {"formation_energy_eV_per_atom": -0.437, "energy_above_hull_meV_per_atom": 0, "cohesive_energy_eV_per_atom": 2.55, "band_gap_eV": 0.0, "states_at_fermi_level_per_eV_per_atom": 0.2, "unenhanced_sommerfeld_coefficient_mJ_per_K2_per_mol_of_atoms": 0.47, "density_g_per_cm3": 10.31, "volume_Å3_per_atom": 30.11, "magnetic_order": "antiferromagnetic", "kind_of_order_is_decided_in_this_method": true, "net_moment_μB_per_formula_unit": 0.0, "formation_energy_with_spin_orbit_eV_per_atom": -0.489, "band_gap_with_spin_orbit_eV": 0.0, "states_at_fermi_level_with_spin_orbit_per_eV_per_atom": 0.26, "dimensions_of_bonding": 3, "is_polar": false, "nearest_neighbours_Å": {"Tl–Tl": 3.04, "Eu–Tl": 3.35}, "neighbours": {"Eu": "12 Tl (6 at 3.35 and 6 at 3.80 Å) and 2 Eu at 4.04 Å", "Tl": "4 Tl (3 at 3.04 and 1 at 3.25 Å) and 6 Eu (3 at 3.35 and 3 at 3.80 Å)"}, "lowest_mixture_of_other_formulas": [{"formula": "Eu3Tl5", "space_group": "Cmcm", "share_of_atoms": 0.667, "formation_energy_eV_per_atom": -0.452, "structure_is_by_analogy": true}, {"formula": "EuTl3", "space_group": "Pm-3m", "share_of_atoms": 0.333, "formation_energy_eV_per_atom": -0.34, "structure_is_from": "the Materials Project"}], "energy_above_that_mixture_meV_per_atom": -22}, "measured": ["Measured at an unlisted temperature: a = 5.035 Å and c = 7.964 Å (Iandelli, Zeitschrift für anorganische und allgemeine Chemie 330, 221, 1964; COD 1524595). The relaxed volume is 3.4% larger. In the measured cell, the relaxed fractional coordinates put every atom within 0.04 Å of its measured place.", "Measured: volume 29.14 Å³/atom (diffraction)."], "notes_on_the_results": {"notes": ["The formation energy is relative to distorted bcc Eu (antiferromagnetic in r²SCAN) and hcp Tl.", "Learned potentials relaxed some other structures of this formula and put them higher, and DFT didn't calculate them, so one may still be lower. The nearest are in space groups Imma and P6/mmm, and are estimated to lie about 45 and 55 meV per atom higher.", "The relaxed crystal is itself among the listed phases, one from the Materials Project, and the Materials Project or the COD lists a sample in its space group.", "It has no gap, as the valence and conduction bands overlap, by at least 0.35 eV.", "With spin–orbit coupling it has no gap, as the valence and conduction bands overlap by at least 0.27 eV. Without it there is none, as they overlap by at least 0.35 eV. The two overlaps come from different k-points, so a change in them needn't all be the coupling's."]}, "run_times": {"relaxation_and_ground_state": ["Our DFT code, r²SCAN single point, 6 runs (6 atoms, spin-polarised): from 6 s (75 k-points) to 23 s (600 k-points) on 4 vCPUs (AMD EPYC), summing to 86 s.", "Our DFT code, r²SCAN single point, 6 runs (12 atoms, spin-polarised): from 6 s (192 k-points, light settings) to 18 s (300 k-points) on 16 vCPUs (AMD EPYC), summing to 69 s.", "Our DFT code, r²SCAN relaxation, 2 runs (spin-polarised, 5 steps): 10 s (6 atoms, 245 k-points) and 38 s (12 atoms, 300 k-points) on 16 vCPUs (AMD EPYC).", "Our DFT code, r²SCAN single point with band energies, 3 runs (12 atoms, 300 k-points, spin-polarised): from 21 s (bands at 38 k-points) to 35 s (bands at 137 k-points) on 16 vCPUs (AMD EPYC), summing to 88 s.", "Our DFT code, r²SCAN single point with density of states (12 atoms, 54 k-points, 432-point k-mesh for the density of states, spin-polarised): 16 s on 16 vCPUs (AMD EPYC).", "Our DFT code, r²SCAN+SOC single point with density of states (12 atoms, 54 k-points, 432-point k-mesh for the density of states): 7.5 min on 16 vCPUs (AMD EPYC).", "Our DFT code, r²SCAN+SOC single point with band energies (12 atoms, 54 k-points, bands at 14 k-points): 3.6 min on 16 vCPUs (AMD EPYC).", "Together these used 4.0 vCPU-hours."]}}